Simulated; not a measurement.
{"formula": "Fe2Pt3Cu2", "space_group": "Cmmm", "property": "optical response and colour of a metal", "method": {"name": "r²SCAN", "program": "dft", "known_error": "In our tests on 21 metals, its reflectance near 633 nm missed the measured one by 4 percentage points in the median, but by 19 to 28 in copper, TiN and AuAl₂, and in an earlier test by 38 in VN."}, "notes": ["The spectrum is that of independent particles, without local fields or spin–orbit coupling. The free electrons' damping isn't calculated, but taken as 0.1 eV. The transitions between bands are smeared by 0.1 eV, and their lifetimes, which would smooth peaks and dips, are left out.", "A reflectance is a flat surface's at normal incidence, and the colour is that of its mirror reflection in daylight. They and ε are means over polarisations. The film is free-standing and has that mean ε, and the sunlight is AM1.5G. The sphere is far smaller than the wavelength, and a value for a range is a mean over photon energy.", "r²SCAN puts the filled d bands of Cu too high, so any transitions from them begin too low, in a true metal by some tenths of an eV. These are the figures of the magnetic order that is given, and can change much with that order. The plasma energy and colour can be far off if the moments are false.", "The lowest plasmon is taken as the first energy at which ε₁ rises through zero with an ε₂ under 2, or under 5 if that zero is sharp. The strongest peak of energy loss can lie far higher. Over 8 eV ε₁ often grazes zero, so the plasmon can be many eV wide, and another zero could have counted. Its energy hasn't been tested against measurement.", "The remaining notes are on the crystal's structure and ground state.", "r²SCAN puts the magnetic metals Cr, Fe and Co too low in energy beside many of their compounds, so one that has been made can seem unstable, most of all where that element is among its competing phases.", "r²SCAN can give a metal moments that are too large, or that the real one lacks, and can choose the wrong order."], "values": {"unscreened_plasma_energy_of_free_electrons_eV": 5.28, "least_unscreened_plasma_energy_over_polarisations_eV": 4.45, "polarisation_of_plasmon_and_onset": "along c", "lowest_plasmon_eV": 22.55, "interband_onset_eV": null, "reflectance_percent": {"450 nm": 60, "550 nm": 59, "633 nm": 62, "650 nm": 62}, "permittivity_at_633_nm": {"ε1": -5.6, "ε2": 24}, "interband_ε2": {"0.5 eV": 66, "0.75 eV": 51, "1 eV": 38, "1.25 eV": 35, "1.5 eV": 30, "2 eV": 24, "3 eV": 16, "5 eV": 5.5}, "plasmonic_quality_−ε1/ε2_at_633_nm": 0.23, "colour_CIELAB": {"L*": 82, "a*": 1, "b*": 0, "C*": 2}, "sunlight_absorbed_by_an_opaque_piece_percent": 35, "daylight_through_a_10_nm_film_percent": 19, "width_of_hyperbolic_range_eV": 0.0, "absorption_of_a_small_sphere_in_water_um2_per_um3": {"400 to 700 nm": 13, "700 to 1350 nm": 4.3}, "mean_interband_ε2_from_800_to_2500_nm": 42}, "structure": {"cell": {"a": 3.883, "b": 17.946, "c": 2.715}, "sites": [["Fe", "4i", 0, 0.0726, 0], ["Pt", "2c", 0.5, 0, 0.5], ["Pt", "4j", 0, 0.3495, 0.5], ["Cu", "4i", 0, 0.2138, 0]], "relaxed_in": "r²SCAN", "starting_structure": "a calculated one from the Alexandria database"}, "ground_state": {"method": "r²SCAN", "program": "dft", "energy_above_hull_meV_per_atom": 90, "magnetic_order": "ferromagnetic"}, "notes_on_the_results": {"notes": ["The free electrons' plasma energy is 5.28 eV (5.3 along a, 4.5 along b and 6.0 along c). The plasmon is given for light polarised along c, where the crystal conducts best. That polarisation's ε₁ first rises through zero at 10.39 eV, but with an ε₂ of 2.9 that is too damped to count as a plasmon. With such a loss a zero counts only if its width is under a fifth of its energy, and this one's width is more than that energy. The lowest zero that is sharp, or has little loss, is the plasmon at 22.55 eV.", "For light polarised along c, the ε₂ of the transitions between bands is already over 1 at 0.3 eV, the lowest energy that is looked at, so no onset is given. A clear window, in which it stays under 1 just above the plasmon, is looked for only where the plasmon lies under 5 eV.", "At 633 nm, depending on the polarisation, it reflects 60% along a, 65% along b and 60% along c, a contrast of 5 points.", "The absorption of a small sphere of it in water has no strong, clear peak between 0.5 and 5 eV, but rises to 89 μm² per μm³ by 5 eV. The sphere's plasmon needs ε₁ near −3.5 and a small ε₂.", "From 6.70 eV to 8 eV, the highest that is looked at, ε₁ is negative for one polarisation and positive for another. But to count as hyperbolic it has to be larger in size than ε₂ in both, and no such range is 0.05 eV wide. Within that stretch it comes nearest at 7.99 eV, where ε is −0.15 + 4.4i along a, 0.56 + 3.5i along b and −0.42 + 4.4i along c."]}, "run_times": {"this_property": ["r²SCAN single point with independent-particle optics (7 atoms, 960 k-points, 480-point k-mesh for the optics, 126 bands, k·p interpolation between the k-points, spin-polarised): 2.2 min on 16 vCPUs (Intel Xeon)."]}}